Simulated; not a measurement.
{"formula": "KFeAlF6", "space_group": "C2/c", "property": "effective masses", "method": {"name": "r²SCAN+U without spin–orbit coupling or phonons, as the bare bands' conductivity masses, averaged over each edge's carriers at 300 K", "program": "The DFT code and BoltzTraP2 26.3.1"}, "notes": ["A carrier's mass is the harmonic mean over directions.", "The distance to the next band is the least at one k-point, among the states within 0.1 eV of the edge.", "A density-of-states mass is that of one band with both spins which would hold as many carriers.", "The moments are held in their order, which a real crystal may have lost at 300 K. Another order, even of nearly the same energy, can halve or double a heavy mass.", "Values are capped at 50 mₑ. A heavier mass is only rough, and the interpolation's noise can make it far too light.", "These masses can depend strongly on the U, and with the same U two codes differed by a quarter in one of our tests. Real carriers in such a crystal may hop as small polarons, which are left out.", "Coordinates of k are in the reciprocal axes of the conventional cell.", "The remaining notes are on the crystal's structure and ground state.", "The crystal's structure is within 0.1 Å of space group P-31c.", "In our tests on five chlorides and bromides, the gap in r²SCAN with a U was up to 1.5 eV too narrow. We have tested no fluoride, whose gap may be several eV too narrow.", "r²SCAN+U can choose the wrong magnetic order, or give one to a crystal that really has none.", "With a U, an order of the d orbitals can distort a crystal far more than it really does."], "caution": "Some of these results are doubtful; see the notes after them.", "values": {"electron_mass_mₑ": "over 50", "electron_masses_by_direction_mₑ": {"at 31° from the normal to the bc plane": "over 50", "at 6° from [10−1]": "over 50", "along b": "over 50"}, "electron_density_of_states_mass_mₑ": 22, "effective_density_of_conduction_states_at_300_K_per_cm3": 2.6e+21, "conduction_bottom_at": "Γ", "distance_to_the_next_conduction_band_of_its_spin_eV": 0.0, "distance_to_the_conduction_bottom_of_the_other_spin_eV": 0.26, "hole_mass_mₑ": "over 50", "hole_masses_by_direction_mₑ": {"along a": "over 50", "along b": "over 50", "along c": "over 50"}, "hole_density_of_states_mass_mₑ": 30, "effective_density_of_valence_states_at_300_K_per_cm3": 4.1e+21, "valence_top_at": "zone-boundary point k = (0.5, 0.5, 0)", "distance_to_the_next_valence_band_of_its_spin_eV": 0.0, "distance_to_the_valence_top_of_the_other_spin_eV": 1.9}, "structure": {"cell": {"a": 5.246, "b": 9.124, "c": 11.172, "beta": 90.02}, "sites": [["K", "4a", 0, 0, 0], ["Fe", "4e", 0, 0.3337, 0.25], ["Al", "4e", 0, 0.6668, 0.25], ["F", "8f", 0.1223, 0.4821, 0.6583], ["F", "8f", 0.1563, 0.1989, 0.6568], ["F", "8f", 0.212, 0.1774, 0.1598]], "relaxed_in": "r²SCAN+U (U = 2.5 eV on Fe)", "starting_structure": "a calculated one from the Alexandria database"}, "ground_state": {"method": "r²SCAN+U", "program": "dft", "energy_above_hull_meV_per_atom": 16, "magnetic_order": "ferromagnetic", "kind_of_order_is_decided_in_this_method": false}, "notes_on_the_results": {"notes": ["Electrons, whose edge lies at Γ: 120 mₑ at 31° from the normal to the bc plane, 280 at 6° from [10−1] and 330 along b, with a harmonic mean of 200. Their density-of-states mass, that of one band with both spins which would hold as many carriers as all their valleys do, is 22.2 mₑ. At the edge's own wavevector, the next band of its spin lies 0.04 eV higher. Among the states within 0.1 eV of the edge, that vertical distance falls to zero. The other spin's edge lies about 0.26 eV higher.", "Holes, whose edge lies at the zone-boundary point k = (0.5, 0.5, 0): 73 mₑ along a, 160 along b and 1200 along c, with a harmonic mean of 150. Their density-of-states mass, that of one band with both spins which would hold as many carriers as all their valleys do, is 30.0 mₑ. At the edge's own wavevector, the next band of its spin lies 0.01 eV lower. Among the states within 0.1 eV of the edge, that vertical distance falls to zero. The other spin's edge lies about 1.90 eV lower.", "HSE06 puts the conduction bottom near k = (0.62, 0, 0.3), so the electrons' masses may differ from these.", "HSE06 puts the valence top near k = (0.62, 0, 0.3), so the holes' masses may differ from these.", "A check of the slopes at some points suggests that the interpolation makes the electrons about 9% too heavy.", "The remaining notes are on the crystal's structure and ground state.", "The crystal's relaxation began in space group P-31c with 18 atoms in the primitive cell, and didn't keep that symmetry.", "The magnetic order is undecided, since the lowest states are too close to rank with confidence."], "on_the_method": {"known_error": "We have no test on magnets or on bands as narrow as its electrons' and holes', whose masses depend strongly on the functional and the U, and whose real carriers often hop as small polarons."}}, "run_times": {"this_property": ["r²SCAN+U single point with band energies, 5 runs (18 atoms, 147 k-points, spin-polarised): from 13 s (bands at 76 k-points) to 66 s (bands at 320 k-points) on 16 vCPUs, summing to 2.9 min.", "BoltzTraP2, band interpolation and Boltzmann transport (18 atoms, 7 bands, 110 irreducible k-points): 3 s on 4 vCPUs (AMD EPYC).", "Together these used 46 vCPU-minutes."]}}